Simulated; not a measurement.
{"formula": "Ag3Zn7Ga2", "space_group": "P2/m", "property": "electric field gradients and quadrupole couplings", "method": {"name": "r²SCAN", "program": "dft", "known_error": "In our tests on 74 crystals, 83 quadrupole couplings of various elements lay typically 10% from the measured ones, and within 25% four times in five, though small ones can be far off."}, "notes": ["The gradients are for atoms at rest. Vzz is the tensor's principal value of largest size. A coupling is the size of eQVzz/h, for the isotope's tabulated quadrupole moment Q (Stone, IAEA, INDC(NDS)-0833, 2021). A site's number counts its element's sites in the structure's order."], "caution": "Some of these results are doubtful; see the notes after them.", "structure": {"cell": {"a": 4.489, "b": 2.789, "c": 15.492, "beta": 97.25}, "sites": [["Ag", "1a", 0, 0, 0], ["Ag", "2n", 0.314, 0.5, 0.6171], ["Zn", "1e", 0.5, 0.5, 0], ["Zn", "2m", 0.2304, 0, 0.4584], ["Zn", "2m", 0.4187, 0, 0.1507], ["Zn", "2n", 0.0953, 0.5, 0.8454], ["Ga", "2m", 0.1297, 0, 0.2941]], "relaxed_in": "r²SCAN", "starting_structure": "a calculated one from the Alexandria database"}, "values": {"sites": {"Ag1": {"Vzz_1e21_V_per_m2": 5.17, "asymmetry": 0.01}, "Ag2": {"Vzz_1e21_V_per_m2": -4.26, "asymmetry": 0.87}, "Zn1": {"Vzz_1e21_V_per_m2": 4.19, "asymmetry": 0.38, "isotope": "67Zn", "quadrupole_coupling_size_MHz": 12.4, "highest_NQR_line_MHz": 3.61}, "Zn2": {"Vzz_1e21_V_per_m2": 2.5, "asymmetry": 0.36, "isotope": "67Zn", "quadrupole_coupling_size_MHz": 7.38, "highest_NQR_line_MHz": 2.16}, "Zn3": {"Vzz_1e21_V_per_m2": 2.76, "asymmetry": 0.45, "isotope": "67Zn", "quadrupole_coupling_size_MHz": 8.13, "highest_NQR_line_MHz": 2.35}, "Zn4": {"Vzz_1e21_V_per_m2": -1.7, "asymmetry": 0.22, "isotope": "67Zn", "quadrupole_coupling_size_MHz": 5.02, "highest_NQR_line_MHz": 1.49}, "Ga": {"Vzz_1e21_V_per_m2": -4.32, "asymmetry": 0.44, "Vzz_axis": "towards a neighbouring Zn", "isotope": "69Ga", "quadrupole_coupling_size_MHz": 17.9, "highest_NQR_line_MHz": 9.22}}}, "ground_state": {"method": "r²SCAN", "program": "dft", "energy_above_hull_meV_per_atom": 97, "magnetic_order": "none"}, "notes_on_the_results": {"notes": ["At Ga, a coarser mesh of k-points changes the gradient by 7%.", "By Löwdin's projections, Ga's p orbital along the axis of Vzz holds 1.11 electrons, and the two across it 0.88 each on average. These counts move charge from anions to cations, so they compare only between sites with like neighbours, and to about 0.03 electron. In our tests such counts followed large changes of a gradient, but not always those of about 10%.", "At Ag1, Ag2, Zn1, Zn2, Zn3 and Zn4, a coarser mesh of k-points may change the gradient by up to a quarter, or by 0.04 × 10²¹ V/m² where it is small.", "Where the asymmetry is near 1, Vzz's sign and axis say little."]}, "run_times": {"this_property": ["r²SCAN single point with electric field gradients, 2 runs (12 atoms): 17 s (952 k-points) and 25 s (504 k-points) on 16 vCPUs.", "r²SCAN single point (12 atoms, 504 k-points): 16 s on 16 vCPUs (AMD EPYC).", "Together these used 15 vCPU-minutes."]}}